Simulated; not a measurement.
{"formula": "Sr5Fe4WO15", "space_group": "C2/m", "property": "refractive index and optical absorption", "method": {"name": "r²SCAN+U by independent particles, moved to HSE06's gap, without excitons, local fields, phonons or spin–orbit coupling", "program": "dft", "known_error": "We have no test on magnets, and in our tests on 54 other crystals with direct gaps over 1.2 eV, it missed the refractive index measured below the gap by 3% on average."}, "notes": ["Those differ slightly, which adds to the error of any difference between the runs, and can by itself fail a check.", "HSE06 can hold up moments and open a false gap in a compound that is really a metal, as many with one d electron or a mixed valence are.", "The onsets share the error of HSE06's gap. In our tests on 44 magnetic insulators of 3d metals, HSE06 missed the measured gap, mostly an edge of absorption, by 0.7 eV on average, and was usually too wide.", "Coordinates of k are in the reciprocal axes of the conventional cell.", "The remaining notes are on the crystal's structure and ground state.", "In our tests on oxides, the gap in r²SCAN with a U missed measured ones by 0.5 eV on average, and was about as often too wide as too narrow.", "r²SCAN+U can choose the wrong magnetic order, or give one to a crystal that really has none."], "caution": "Some of these results are doubtful; see the notes after them.", "structure": {"cell": {"a": 16.584, "b": 5.522, "c": 6.779, "beta": 105.76}, "sites": [["Sr", "2a", 0, 0, 0], ["Sr", "4i", 0.2043, 0, 0.8066], ["Sr", "4i", 0.394, 0, 0.6033], ["Fe", "4i", 0.2032, 0, 0.2979], ["Fe", "4i", 0.3985, 0, 0.0904], ["W", "2c", 0, 0, 0.5], ["O", "2b", 0, 0.5, 0], ["O", "4f", 0.25, 0.25, 0.5], ["O", "4i", 0.0987, 0, 0.4082], ["O", "4i", 0.3039, 0, 0.1987], ["O", "8j", 0.0469, 0.2447, 0.6962], ["O", "8j", 0.1496, 0.2463, 0.1025]], "relaxed_in": "r²SCAN+U (U = 2.5 eV on Fe and 3 eV on W)", "starting_structure": "a guess, made by putting other elements into another crystal's structure, and relaxing or resizing it with learned potentials"}, "values": {"refractive_index_at_long_wavelengths": 3.25, "electronic_permittivity": 10.5, "refractive_index_at_589_nm": 1.85, "refractive_index_at_589_nm_by_polarisation": {"nearly perpendicular to the bc plane": 1.65, "along b": 1.86, "at 7° from c": 2.02}, "birefringence_at_long_wavelengths": 0.78, "birefringence_at_589_nm": 0.363, "abbe_number": null, "onset_of_direct_absorption_at_1_per_μm_eV": 0.74, "onset_above_band_gap_eV": 0.11, "onset_of_direct_absorption_at_10_per_μm_eV": 0.91, "direct_absorption_at_589_nm_per_μm": 19, "efficiency_of_an_ideal_solar_cell_0.5_μm_thick_by_direct_absorption_percent": 18.9}, "ground_state": {"method": "r²SCAN+U", "program": "dft", "energy_above_hull_meV_per_atom": 5, "magnetic_order": "ferrimagnetic", "kind_of_order_is_decided_in_this_method": false}, "notes_on_the_results": {"notes": ["Every transition is moved up by 0.47 eV, which makes the least direct gap 0.74 eV, as in HSE06. The band gap in HSE06 is 0.62 eV, and without phonons nothing is absorbed between the two.", "The transition across r²SCAN+U's least direct gap, at a point near k = (0.03, 0.21, 0.03), is weak: its Kane energy 2|p|²/m is 0.65 eV, as a mean over polarisations. No transition at that point up to 3.0 eV higher has a mean Kane energy of 1 eV.", "The polarisations' onsets lie close together: their spread, from where one reaches 1 per μm to where all do, is 0.04 eV.", "Up to 8 eV, the mean ε₂, smoothed, has peaks of 12 at 1.1 eV and 5.6 at 3.9 eV.", "Light of 589 nm lies above the direct gap, so the index there is the real part of a complex one, which we haven't tested and which can change fast with the wavelength. The mean index rises by 0.0006 from 656 to 486 nm, for an Abbe number of 1414.9, which doesn't count, since the crystal absorbs at or near those wavelengths.", "Sunlight (AM1.5G) offers 61.4 mA/cm² above the band gap of 0.62 eV, of which a film 500 nm thick on a mirror, with no reflection at its front, absorbs 58.2 by direct transitions. With only the radiative loss of a perfect absorber with that gap, a film's efficiency would be 18.9%. That is as uncertain as the absorption near the edge.", "The shift exceeds the gap that it corrects, so the strength of the absorption near the edge is uncertain. Where that absorption is strong, the index is uncertain too, even at long wavelengths. In a magnet one shift for all transitions is crude, and those within an ion's own shell, which colour many such crystals, are missing. Its magnetic order, with its orbitals, has less symmetry than the given structure, and so adds to any difference between polarisations. Domains, or warmth, would average that part out. If p, d or f levels of W form a band edge, spin–orbit coupling mixes them, which can brighten a weak or forbidden transition, though not one that parity forbids.", "The remaining notes are on the crystal's structure and ground state.", "The magnetic order is undecided, since the lowest states are too close to rank with confidence.", "In its magnetic order, a distortion shifts atoms by up to 0.08 Å, which is averaged out in the structure that is given."]}, "run_times": {"this_property": ["HSE06 single point with band energies, 3 runs (25 atoms, 36 k-points, spin-polarised): from 3.1 min (bands at 9 k-points) to 5.5 min (bands at 14 k-points) on 16 vCPUs (AMD EPYC), summing to 13 min.", "PBEsol+U single point, 2 runs (25 atoms, 9 k-points, spin-polarised): 21 to 23 s each on 4 vCPUs (AMD EPYC).", "PBEsol+U search for the lowest filling of the orbitals (25 atoms, 9 k-points, spin-polarised, light settings): 21 s on 4 vCPUs (AMD EPYC).", "HSE06 single point with band energies (25 atoms, 36 k-points, bands at 9 k-points, spin-polarised): 21 min on 16 vCPUs (Intel Xeon).", "r²SCAN+U single point with independent-particle optics, 2 runs (25 atoms, 147 k-points, spin-polarised): 2.0 min (1 k-point for the optics, 79 empty bands) and 79 min (118 empty bands) on 16 vCPUs.", "Together these used 31 vCPU-hours."]}}